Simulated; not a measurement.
{"formula": "Ta2NbWB4", "space_group": "Amm2", "property": "optical response and colour of a metal", "method": {"name": "r²SCAN", "program": "dft", "known_error": "In our tests on 21 metals, its reflectance near 633 nm missed the measured one by 4 percentage points in the median, but by 19 to 28 in copper, TiN and AuAl₂, and in an earlier test by 38 in VN."}, "notes": ["The spectrum is that of independent particles, without local fields or spin–orbit coupling. The free electrons' damping isn't calculated, but taken as 0.1 eV. The transitions between bands are smeared by 0.1 eV, and their lifetimes, which would smooth peaks and dips, are left out.", "A reflectance is a flat surface's at normal incidence, and the colour is that of its mirror reflection in daylight. They and ε are means over polarisations. The film is free-standing and has that mean ε, and the sunlight is AM1.5G. The sphere is far smaller than the wavelength, and a value for a range is a mean over photon energy.", "The lowest plasmon is taken as the first energy at which ε₁ rises through zero with an ε₂ under 2, or under 5 if that zero is sharp. The strongest peak of energy loss can lie far higher. Over 8 eV ε₁ often grazes zero, so the plasmon can be many eV wide, and another zero could have counted. Its energy hasn't been tested against measurement."], "structure": {"cell": {"a": 6.282, "b": 3.255, "c": 8.623}, "sites": [["Ta", "4c", 0.2522, 0, 0], ["Nb", "2a", 0, 0, 0.2916], ["W", "2b", 0.5, 0, 0.2902], ["B", "2a", 0, 0, 0.5862], ["B", "2b", 0.5, 0, 0.5863], ["B", "4c", 0.2525, 0, 0.7067]], "relaxed_in": "r²SCAN", "starting_structure": "a calculated one, made by putting other elements into a structure from the Materials Project or the Crystallography Open Database and relaxing it with the learned potential PET-OMat"}, "values": {"unscreened_plasma_energy_of_free_electrons_eV": 5.44, "least_unscreened_plasma_energy_over_polarisations_eV": 4.76, "polarisation_of_plasmon_and_onset": "along c", "lowest_plasmon_eV": 23.03, "interband_onset_eV": null, "reflectance_percent": {"450 nm": 46, "550 nm": 55, "633 nm": 57, "650 nm": 57}, "permittivity_at_633_nm": {"ε1": -1.2, "ε2": 22}, "interband_ε2": {"0.5 eV": 48, "0.75 eV": 33, "1 eV": 28, "1.25 eV": 27, "1.5 eV": 28, "2 eV": 21, "3 eV": 14, "5 eV": 13}, "plasmonic_quality_−ε1/ε2_at_633_nm": 0.05, "colour_CIELAB": {"L*": 79, "a*": -1, "b*": 8, "C*": 8}, "sunlight_absorbed_by_an_opaque_piece_percent": 41, "daylight_through_a_10_nm_film_percent": 23, "width_of_hyperbolic_range_eV": 0.0, "absorption_of_a_small_sphere_in_water_um2_per_um3": {"400 to 700 nm": 15, "700 to 1350 nm": 4.9}, "mean_interband_ε2_from_800_to_2500_nm": 31}, "ground_state": {"method": "r²SCAN", "program": "dft", "energy_above_hull_meV_per_atom": 0, "magnetic_order": "none"}, "notes_on_the_results": {"notes": ["The DFT code found the electrons' ground state again for the spectrum, with its own PAW datasets, at the structure that an earlier build had relaxed. Since the spectrum nears the absorption edge of a shell in those datasets' cores, the DFT code then generated new datasets on the fly, with more valence electrons, and repeated the SCF. The spectrum is from those. The spectrum's ε₁ includes, at each photon energy, the part from the empty bands above those that are summed, and from the atoms' cores where their datasets allow that.", "The free electrons' plasma energy is 5.44 eV (5.5 along a, 4.8 along b and 6.0 along c). The plasmon is given for light polarised along c, where the crystal conducts best. That polarisation's ε₁ first rises through zero at 1.98 eV, but with an ε₂ of 20 that is too damped to count as a plasmon. The lowest zero that is sharp, or has little loss, is the plasmon at 23.03 eV.", "For light polarised along c, the ε₂ of the transitions between bands is already over 1 at 0.3 eV, the lowest energy that is looked at, so no onset is given. A clear window, in which it stays under 1 just above the plasmon, is looked for only where the plasmon lies under 5 eV.", "At 633 nm, by axis, ε is −7.4 + 23i along a, 4.0 + 23i along b and −0.18 + 20i along c. Depending on the polarisation, it reflects 63% along a, 54% along b and 54% along c, a contrast of 9 points.", "The absorption of a small sphere of it in water has no strong, clear peak between 0.5 and 5 eV, but rises to 35 μm² per μm³ by 5 eV. The sphere's plasmon needs ε₁ near −3.5 and a small ε₂.", "From 4.83 eV to 6.89 eV, ε₁ is negative for one polarisation and positive for another, and that is the widest of several such stretches. But to count as hyperbolic it has to be larger in size than ε₂ in both, and no such range is 0.05 eV wide. Within that stretch it comes nearest at 6.77 eV, where ε is 1.6 + 12i along a, −1.4 + 9.7i along b and −1.2 + 9.7i along c."]}, "run_times": {"this_property": ["r²SCAN single point with independent-particle optics (8 atoms, 750 k-points, 51 empty bands, k·p interpolation between the k-points): 2.9 min on 16 vCPUs (Intel Xeon)."]}}